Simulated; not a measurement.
{"formula": "ZnInGeAs3", "space_group": "Cm", "property": "point defect", "of": {"defect": "Li on Zn's site"}, "method": {"name": "HSE06 supercell at one k-point, with the atoms held where r²SCAN+rVV10 left them after a search in PBEsol, and corrected for its size", "program": "VASP 6.6.1, with our DFT code for the band gap and the permittivities, and pydefect 0.10.1 for the correction", "known_error": "Only two deep acceptors' levels were checked, which were 0.06 and 0.13 eV deeper than measured; those tests had no host whose gap r²SCAN closes."}, "notes": ["Charges from +1 to −1 were calculated, in a supercell of 48 atoms whose images lie 10.0 Å apart. There, at one mean-value k-point, away from Γ, VASP relaxed nine defect structures with PBEsol, and then, with r²SCAN+rVV10, the best at each charge that the defect held. A relaxation stops, often at its first step in the second functional, once it is predicted to gain under 4 meV more in the first or 8 meV in the second, and that gain is counted. One that runs out of steps may have up to 50 meV left. The size correction (after Kumagai and Oba) uses a static permittivity of 14.4 to 15.1 by axis, from our DFT code's perturbation theory with r²SCAN. That functional gives this crystal next to no gap, so the permittivity is a rough one, from a coarse k-mesh that avoids the points of high symmetry.", "A shallow level's depth isn't the hybrid's own, since the model takes its mass and permittivity from the study in r²SCAN."], "caution": "Some of these results are doubtful; see the notes after them.", "values": {"host_band_gap_eV": 0.3, "stable_charges": [0, -1], "transition_levels": [{"charges": "0/-1", "above_valence_band_eV": 0.05, "below_conduction_band_eV": 0.26, "kind": "shallow acceptor"}]}, "structure": {"cell": {"a": 13.531, "b": 4.082, "c": 5.804, "beta": 115.29}, "sites": [["Zn", "2a", 0, 0, 0], ["In", "2a", 0.3321, 0, 0.3172], ["Ge", "2a", 0.662, 0, 0.6373], ["As", "2a", 0.1545, 0, 0.8793], ["As", "2a", 0.5065, 0, 0.229], ["As", "2a", 0.8328, 0, 0.5982]], "relaxed_in": "r²SCAN+rVV10", "starting_structure": "a calculated one from the Alexandria database"}, "ground_state": {"method": "r²SCAN+rVV10", "program": "our DFT code", "energy_above_hull_meV_per_atom": 26, "magnetic_order": "none"}, "notes_on_the_results": {"notes": ["VASP then ran HSE06 on two of the defect's structures and on the perfect cell, with the atoms held. Those are the states that were stable in r²SCAN or might become so, and the hybrid hasn't tested any other charge. The valence-band top is the perfect cell's highest level, moved by r²SCAN's step from its k-point to the true top, and the gap of 0.3 eV is HSE06's by our DFT code.", "As the Fermi level rises through the gap, the defect's charge goes from 0 to −1. (0/−1) is shallow: no deeper state of its hole was found, and a hydrogen-like model with a calculated band mass of 0.72 free-electron masses binds it by roughly 0.046 eV. No positive state was found to be stable in the gap.", "Counting from the valence-band top, the study from r²SCAN+rVV10's energies, in the same gap, has (0/−1) shallow, about 0.046 eV from the valence-band top by a hydrogen-like model.", "At a charge of −1, it has 4 As at 2.39 to 2.45 Å, where Zn had 4 As at 2.42 to 2.47 Å.", "With so narrow a gap in r²SCAN the bands are far from parabolic, so the band mass is rough, and so is a shallow level's depth. Only the nearest neighbours are listed, so longer bonds may be left out.", "In r²SCAN+rVV10 the crystal's bands meet or nearly do, so its step to the valence-band top is rough.", "The remaining notes are on the crystal's structure and ground state.", "The ground state's bands, in r²SCAN+rVV10, touch or overlap only slightly, and that functional can close a real gap."]}, "run_times": {"this_property": ["Our DFT code, r²SCAN single point, 2 runs (6 atoms): 9 s (64 k-points) and 33 s (576 k-points) on 4 vCPUs.", "Our DFT code, r²SCAN single point with band energies, 2 runs (6 atoms, 320 k-points): 16 s (bands at 414 k-points) and 26 s (bands at 1,353 k-points) on 16 vCPUs (AMD EPYC).", "Our DFT code, r²SCAN single point with band energies, 2 runs (6 atoms): 9 s (135 k-points, bands at 4 k-points) and 12 s (320 k-points, bands at 15 k-points) on 4 vCPUs (AMD EPYC).", "Our DFT code, HSE06 single point with band energies, 4 runs (6 atoms, 135 k-points): from 96 s (bands at 4 k-points) to 2.7 min (bands at 6 k-points) on 16 vCPUs (AMD EPYC), summing to 9.1 min.", "Our DFT code, r²SCAN DFPT permittivity and Born charges with their ground state (6 atoms, 72 k-points): 81 s on 16 vCPUs (AMD EPYC).", "Our DFT code, r²SCAN DFPT Γ-point phonons with their ground state (6 atoms, 72 k-points): 6.0 min on 16 vCPUs (AMD EPYC).", "pydefect, finite-size charge corrections, 9 runs: 2 to 3 s each on 4 vCPUs, summing to 19 s.", "Its runs, timed or not, include those on the perfect crystal, and the semilocal search for the defect's structures."]}}